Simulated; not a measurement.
{"formula": "YTiO3", "space_group": "Cc", "property": "magnetic ground state among collinear orders", "method": {"name": "r²SCAN+U (U = 1.4 eV on Ti)", "program": "dft", "known_error": "On oxides and halides with a U in our tests, it told rightly whether a magnet has a net moment or is an antiferromagnet in 158 of 184, missed measured ordered moments by 0.3 μB on average, and gave an order to 10 of 11 that really have none. Its competing phases and elements may have used one too. Put on one zero, their energies agreed within 0.13 meV per atom in nine of ten, but about one magnetic run in fifty ended in another state."}, "notes": ["The moments are spins alone, and a site's is that within a sphere whose radius is about 0.4 of its atom's shortest bond.", "A label such as Ti1 counts that element's sites, in the structure's order.", "A U can give moments to a compound with one d electron that really has none, as it does the metal SrVO₃, and VO₂, whose ions really pair.", "With a U, an order of the d orbitals can distort a crystal far more than it really does."], "caution": "Some of these results are doubtful; see the notes after them.", "structure": {"cell": {"a": 10.591, "b": 6.117, "c": 11.811, "beta": 90.35}, "sites": [["Y", "4a", 0, 0.0021, 0], ["Y", "4a", 0.1618, 0.4982, 0.4586], ["Y", "4a", 0.3275, 0.0033, 0.0019], ["Ti", "4a", 0.1846, 0.1871, 0.7336], ["Ti", "4a", 0.3304, 0.3902, 0.2338], ["Ti", "4a", 0.4692, 0.1922, 0.734], ["O", "4a", 0.0047, 0.0045, 0.7166], ["O", "4a", 0.0064, 0.345, 0.0734], ["O", "4a", 0.158, 0.492, 0.2585], ["O", "4a", 0.1631, 0.1481, 0.9036], ["O", "4a", 0.1641, 0.193, 0.5625], ["O", "4a", 0.3184, 0.3535, 0.0717], ["O", "4a", 0.3299, 0.0105, 0.2122], ["O", "4a", 0.3444, 0.3228, 0.3923], ["O", "4a", 0.4808, 0.1782, 0.8961]], "relaxed_in": "r²SCAN+U (U = 1.4 eV on Ti)", "starting_structure": "a calculated one from the Alexandria database"}, "values": {"magnetic_order": "antiferromagnetic", "kind_of_order_is_decided_in_this_method": false, "net_moment_μB_per_formula_unit": 0.0, "site_moments_μB": {"Ti1": [0.65, -0.65], "Ti2": [0.04, -0.04]}, "list_of_orders": [{"order": "spins opposed in 2/3 of the Ti1–Ti1 pairs at 6.12 Å and none at 6.33 Å", "energy_meV_per_magnetic_atom": -0.2}, {"order": "the ground state's order (spins opposed in none of the Ti1–Ti1 pairs at 6.12 Å and all at 6.33 Å)", "energy_meV_per_magnetic_atom": -0.1}, {"order": "parallel spins", "energy_meV_per_magnetic_atom": 0}]}, "measured": ["Measured on YTiO3 (phase not stated): saturation moment per atom 0.168 μB (4.2 K, b and c are easy axes, magnetization).", "Measured on YTiO3 (phase not stated): saturation moment per atom 0.168 μB (single crystal, 4.2 K).", "Measured on YTiO3 (orthorhombic GdFeO3-type perovskite, Pnma): saturation moment per atom 0.168 μB (single crystal, 5 K, SQUID magnetometry)."], "ground_state": {"method": "r²SCAN+U", "program": "dft", "energy_above_hull_meV_per_atom": 43}, "notes_on_the_results": {"notes": ["By their coarse meshes of k-points, the list's energies can be several meV off.", "The lowest orders that were compared lie within 1 meV per magnetic atom of each other, so in this method the crystal would order only below about 10 K, if at all, unless other pairs of spins couple more strongly.", "The crystal's relaxation began in space group P6_3cm with 30 atoms in the primitive cell, and didn't keep that symmetry.", "The crystal lies 43 meV per atom above another structure of this formula, a measured one (COD 2101923) in space group Pnma.", "The magnetic order is undecided, since the lowest states are too close to rank with confidence. One of them has a net moment of 0.3 μB per formula unit, and the values are for another. Spins are parallel out to 6.12 Å, and opposed in all of the Ti1–Ti1 pairs at 6.33 Å and in all at 7.04 Å. The spins form alternating (001) layers, 5.9 Å apart. With its spins parallel, the net moment is 0.33 μB per formula unit, which counts the spin outside the spheres too.", "No state is clearly lower than this one, of those found from 41 collinear starts. The list's distances and energies, per magnetic atom, are from rougher runs with fewer k-points, on one structure close to the final one. With the two compared states relaxed and with the full k-points, this state lies 0.1 meV per magnetic atom below parallel spins. In the rougher runs, an opposed order at −0.2 meV per magnetic atom has a gap in r²SCAN+U that is 0.05 eV wider than parallel spins'. The atoms that count as magnetic here are 1/3 of the Ti.", "The electrons with a U may settle in several states, and this is the lowest that a search found in this cell. The orbitals with a U have less symmetry than the starting structure, and the atoms were free to follow. A run that starts from free atoms' orbitals, with high parallel spins, ends instead in another insulating state. That lies 6 meV per atom above the lowest state that a search of the orbitals finds, with both on a starting guess that a learned potential had relaxed and DFT hadn't."]}}